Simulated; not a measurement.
{"material": "amorphous Hf₀.₉Ca₀.₁O₁.₉ on 4H-SiC", "family": "amorphous insulators on GaN and silicon carbide", "design": {"channel": "4H-SiC", "host": "Hf", "guest": "Ca", "share": 0.1, "nitrogen": 0}, "what": "band alignment of amorphous Hf₀.₉Ca₀.₁O₁.₉ on 4H-SiC(0001)", "method": "The line-up is the mean of 10 stacks in r²SCAN, and the insulator's edges are the median of 6 vibrating cells in dielectric-dependent PBE0. All were quenched with the learned potential PET-MAD. The channel's edges are HSE06's, with spin–orbit coupling. The code is our DFT code, but for the channel's lattice and spin–orbit shift and the permittivity, which are VASP's. The interfaces are abrupt, with no interlayer. A stack has a gap if r²SCAN gives it over 0.3 eV at its one k-point. The others are averaged in, and the barriers are unsound if they are the majority. The optical permittivity is from r²SCAN in VASP.", "check_against_measurements": {"summary": "Barriers for holes were compared with 18 photoemission values from three groups, mostly of simple oxides on GaN. A change of insulator within one group's values was 0.63 eV off, against 1.03 eV for predicting no change, but among the metal oxides alone it was hardly better than predicting no change. Barriers for electrons failed the same check (1.6 eV off, no better than no change), and oxynitrides, the interface's own dipole and the other properties are unchecked.", "properties": {"barrier for holes": {"bar": "missed, with an error in a change of 0.63 eV, where 0.5 was allowed and predicting no change gives 1.03", "least_change_taken_as_resolved": "0.65 eV"}}, "failed": {"barrier for electrons": "an error in a change of 1.63 eV, against a bar of 0.50 and 1.60 for predicting no change"}}, "known_limit": "Against 12 measured cases on GaN and SiC, ten of this method's conduction edges were within about 0.8 eV, as often high as low. MgO's was about 3 eV too low, and that of an oxide of Al and Ti 1.5 eV too high. So a change in the barrier for electrons between insulators was no better than predicting none.", "caveats": ["By our own rule, a cell is partly crystallised if its cations' strongest Bragg peak is over half a perfect crystal's. Glassy ones have 0.15 to 0.4 of it, and some lie between.", "The hybrid's gaps of these glasses can miss those of real films by about 2 eV either way. Silica's is 9.9 eV against a measured 8.9 (Afanas'ev and Stesmans, 2000), and MgO's barriers on GaN are 2.3 eV for holes and 0.1 for electrons, against a measured 1.2 and 2.8 (Supardan and colleagues, 2019)."], "against_photoemission": "This very pair wasn't compared. In the check's HfO₂ on 4H-SiC, the insulator's conduction edge over the channel's valence edge is 0.23 eV above one group's measured value, and the barrier for holes is 0.57 eV above one group's measured value. This design may miss by another amount.", "percent_of_stacks_with_a_gap": 100.0, "channel_gap_ev": 3.137, "values": {"electron_barrier_ev": 1.029, "hole_barrier_ev": 2.07, "insulator_gap_ev": 6.236, "density_g_cm3": 8.513, "optical_permittivity": 4.005}, "standard_errors_of_sampling": {"electron_barrier_ev": 0.136, "hole_barrier_ev": 0.138, "insulator_gap_ev": 0.076, "density_g_cm3": 0.053, "optical_permittivity": 0.031}, "partly_crystallised_but_counted_with_the_rest": {"stacks": "0 of 10", "cells_of_the_glass": "0 of 6"}, "definitions": "The barrier for holes is the channel's valence edge less the insulator's, and that for electrons is the insulator's conduction edge less the channel's. By our own rule, the glass's valence edge passes over one filled level for every 20 anions, which in oxides usually puts it 0.2 to 0.7 eV under the highest, and with nitrogen can put it further. Its conduction edge passes over up to as many empty levels that are spread over fewer than ten atoms.", "run_times": ["r²SCAN and HSE06 on the channel's crystal in our DFT code (8 atoms): 8 s on 16 vCPUs (Intel Xeon).", "melt, quench and vibrations of the glass with PET-MAD, 6 runs (99 atoms): 1,165 to 2,119 s each on 4 vCPUs (AMD EPYC, Intel Xeon).", "r²SCAN relaxation of the glass in our DFT code, 6 runs (99 atoms): 106 to 568 s each on 16 vCPUs (AMD EPYC, Intel Xeon).", "levels of the glass in our DFT code, once with HSE06 and twice with dielectric-dependent PBE0, 6 runs (99 atoms): 459 to 1,024 s each on 16 vCPUs (AMD EPYC, Intel Xeon).", "melt and quench of the insulator on the channel with PET-MAD, 10 runs (273 atoms): 563 to 1,640 s each on 16 vCPUs (AMD EPYC, Intel Xeon).", "r²SCAN relaxation of the stack in our DFT code, 10 runs (369 atoms): 246 to 694 s each on 16 vCPUs (AMD EPYC, Intel Xeon)."]}